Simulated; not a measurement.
{"formula": "Ba3S4I2", "space_group": "C2/c", "property": "band gap under pressure", "method": {"name": "r²SCAN+rVV10, from cells of slightly less and more volume with the shape and atoms relaxed, at 0 K", "program": "dft", "known_error": "In our tests of r²SCAN on nine mostly stiff crystals without moments, the gap's dE/d ln V was on average 1.0 eV from the measured one and its dE/dP 7 meV per GPa, though a soft crystal's error per GPa can be many times that."}, "notes": ["The slopes leave out spin–orbit coupling, which can change them.", "The remaining notes are on the crystal's structure and ground state.", "The gap in r²SCAN+rVV10 is typically 20 to 30% too narrow, by our tests."], "caution": "Some of these results are doubtful; see the notes after them.", "values": {"gap_slope_with_pressure_meV_per_GPa": 1.8, "gap_slope_with_log_volume_eV": -0.06, "least_direct_gap_slope_with_log_volume_eV": -0.47, "hydrostatic_bulk_modulus_GPa": 33.6}, "structure": {"cell": {"a": 14.568, "b": 10.126, "c": 8.216, "beta": 101.91}, "sites": [["Ba", "4e", 0, 0.1776, 0.25], ["Ba", "8f", 0.1725, 0.4114, 0.7408], ["S", "8f", 0.0335, 0.4078, 0.9959], ["S", "8f", 0.2014, 0.2901, 0.4001], ["I", "8f", 0.1328, 0.0983, 0.9239]], "relaxed_in": "r²SCAN+rVV10", "starting_structure": "a calculated one from the Open Quantum Materials Database"}, "ground_state": {"method": "r²SCAN+rVV10", "program": "dft", "energy_above_hull_meV_per_atom": 0, "band_gap_eV": 2.47, "band_gap_with_spin_orbit_eV": 2.46, "magnetic_order": "none"}, "notes_on_the_results": {"notes": ["With 2% less and more volume (steps of 0.02 in ln V), and the shape and atoms relaxed, the pressure changes by +0.70 and −0.64 GPa, which is a bulk modulus of 33.6 GPa. Each 1% of volume changes a by 0.28%, b by 0.32% and c by 0.40%, and the angles too.", "The r²SCAN+rVV10 gap changes by 0 meV when squeezed and by −2 meV when stretched, so dE/d ln V is −0.06 eV and dE/dP is 1.8 meV per GPa. The two sides differ, so that slope is rough.", "The least direct gap changes by +9 meV when squeezed and by −10 meV when stretched, so its dE/d ln V is −0.47 eV and its dE/dP is 14.1 meV per GPa.", "A slope of under 1 eV in the volume is within the method's error, so even its sign is unsure."]}, "run_times": {"this_property": ["r²SCAN+rVV10 relaxation in a fixed cell, 7 runs (18 atoms, 72 k-points): from 15 s (1 step) to 33 s (4 steps) on 16 vCPUs (AMD EPYC), summing to 3.2 min.", "r²SCAN+rVV10 single point with band energies, 3 runs (18 atoms, 18 k-points, bands at 36 k-points): 13 to 18 s each on 16 vCPUs (AMD EPYC), summing to 46 s.", "Together these used 64 vCPU-minutes."]}}